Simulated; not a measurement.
{"material": "amorphous Sn₆₉W₁₆Zn₁₅ oxide", "family": "amorphous oxide semiconductors", "design": {"base": "Sn", "second": "Zn", "second_percent": 15, "third": "W", "third_percent": 16, "fourth": null, "fourth_percent": 0}, "nominal_atomic_percent": {"O": 66.78, "Sn": 22.92, "W": 5.32, "Zn": 4.98}, "method": "One cell of this glass, which learned potentials quenched from the melt and DFT then relaxed. One cell's values scatter about the glass's. Springs kept the hot anions from pairing. So fast a quench leaves more disorder than a real glass has, and the composition may really crystallise or unmix. VASP then calculated the cells in r²SCAN+rVV10 at one k-point, without spin. A cell counts as relaxed if no force is over 0.15 eV/Å. A learned potential proposes how the ions follow a strain or a field, and directions in which it slides are pinned. That can leave one cell's modulus a fifth too high. The moduli are Voigt's averages, an upper bound. Neighbours are counted within 1.32 times the cation's usual distance to its three nearest anions, and their means are over the cations. The mean bond length averages each kind of bond's median. The formation energy is from the elements' crystals and molecules, whose runs had their own cutoff and k-meshes, with no correction. The electrons' responses are plain r²SCAN's. The spectrum is of independent electrons on a finer mesh, with the empty bands raised by HSE06's shift. Tauc's line is fitted where α is 30,000 to 200,000 per cm, and no gap is given where it ends well below the cells' lowest transitions. The index is at 633 nm, from ε∞ in a finite field, with that spectrum's dispersion.", "check_against_measurements": {"summary": "Against measurements on dense films and bulk glasses of oxides and oxynitrides, this method's mean error, and its root-mean-square error in a change, were: density 1% low and 5% (45 cases); Young's modulus 18% low and 21% (29 cases); index 1% high and 3% (34 cases); dielectric constant κ 3% low and 37% (76 cases); Tauc gap 13% low and 23% (31 cases, and 1 with no value). Over amorphous materials of all sorts, they were 1% high and 2% for 50 bond lengths, and 1% high and 13% for 53 coordination numbers. No formation energy or thermal conductivity was compared.", "properties": {"density": {"bar": "met", "least_change_taken_as_resolved": "12%"}, "Young's modulus": {"bar": "missed, with an error in a change of 21% (23% among films), against a bar of 11% and 64% for predicting no change", "least_change_taken_as_resolved": "26%"}, "refractive index": {"bar": "missed, with an error in a change of 4.1% among films, against a bar of 3.5% and 19% for predicting no change", "least_change_taken_as_resolved": "7%"}, "dielectric constant κ": {"bar": "missed, with an error in a change of 37% (45% among films), against a bar of 15% and 90% for predicting no change", "least_change_taken_as_resolved": "57%"}, "mean bond length": {"bar": "missed, with an error in a change of 2.7% among films, against a bar of 2% and 22% for predicting no change", "least_change_taken_as_resolved": "4%"}, "mean coordination number": {"bar": "missed, with an error in a change of 13% (15% among films), against a bar of 10% and 69% for predicting no change", "least_change_taken_as_resolved": "17%"}}}, "atoms_in_the_cell": {"O": 66, "Sn": 23, "W": 5, "Zn": 5}, "density_g_per_cm3": 6.004, "youngs_modulus_gpa": 94.267, "mean_coordination": 5.394, "mean_bond_length_angstrom": 2.009, "formation_energy_ev_per_atom": -1.788, "bulk_modulus_gpa": 76.353, "shear_modulus_gpa": 36.418, "failures": [], "structure_from_the_learned_potential": {"cubic_cell_side_angstrom": 11.189, "positions_angstrom": {"O": [[8.15, 5.04, 2.826], [1.13, 3.677, 8.004], [9.277, 10.183, 7.765], [4.457, 2.712, 0.142], [6.572, 1.568, 1.92], [2.511, 10.807, 9.445], [4.889, 5.771, 0.249], [7.213, 7.232, 0.766], [3.971, 0.75, 2.812], [9.091, 8.557, 10.786], [2.769, 5.26, 3.834], [10.053, 3.002, 9.779], [5.099, 4.544, 2.666], [4.817, 11.056, 8.182], [8.898, 4.697, 7.769], [0.268, 4.574, 3.186], [4.934, 4.176, 8.619], [1.259, 2.386, 10.807], [10.729, 0.453, 1.841], [10.946, 9.653, 5.087], [6.138, 7.088, 3.413], [0.014, 5.971, 8.909], [4.475, 8.607, 5.11], [11.037, 10.839, 10.211], [2.471, 4.897, 10.058], [3.57, 6.594, 8.504], [1.053, 7.343, 4.075], [0.501, 8.852, 1.167], [6.154, 8.871, 7.909], [2.668, 2.823, 2.299], [3.291, 0.43, 5.645], [9.515, 0.89, 4.337], [3.212, 2.056, 8.647], [5.617, 9.724, 2.655], [2.012, 5.931, 6.617], [4.49, 2.675, 4.238], [1.349, 3.041, 5.225], [3.125, 8.682, 0.759], [8.984, 7.637, 5.96], [10.041, 6.915, 2.478], [9.283, 5.702, 11.102], [6.875, 4.092, 0.732], [10.556, 5.845, 5.534], [9.608, 2.93, 1.289], [6.938, 5.828, 9.681], [2.258, 0.103, 0.771], [9.662, 9.403, 3.103], [0.894, 0.563, 7.254], [0.346, 4.762, 0.646], [4.737, 10.993, 10.987], [8.846, 0.772, 11.035], [9.726, 2.003, 7.347], [8.586, 7.445, 8.528], [2.791, 9.469, 3.184], [3.803, 3.86, 6.366], [4.86, 8.395, 10.123], [6.063, 5.325, 5.595], [2.183, 9.424, 6.929], [2.47, 6.349, 1.321], [7.378, 2.833, 9.825], [0.038, 8.102, 7.461], [7.167, 2.677, 7.264], [1.819, 8.029, 9.821], [7.149, 10.312, 9.84], [1.099, 0.465, 4.031], [7.182, 9.363, 5.176]], "Sn": [[1.884, 4.565, 1.955], [11.159, 10.052, 7.011], [3.428, 6.874, 10.592], [10.248, 7.731, 4.336], [7.821, 2.283, 0.613], [1.951, 7.563, 7.829], [9.868, 4.915, 1.893], [3.083, 1.375, 10.532], [4.858, 2.504, 2.2], [5.687, 4.231, 10.357], [4.519, 4.662, 4.646], [9.984, 6.407, 7.42], [1.843, 7.956, 2.33], [1.447, 9.765, 10.813], [1.136, 5.099, 4.998], [10.711, 1.472, 0.037], [6.527, 5.709, 1.926], [3.914, 10.366, 1.628], [2.663, 1.757, 4.219], [3.007, 4.49, 8.055], [7.897, 8.875, 7.102], [2.922, 0.344, 7.604], [0.503, 4.253, 9.856]], "W": [[8.597, 3.014, 8.263], [5.892, 8.715, 4.101], [10.617, 11.062, 3.536], [8.18, 6.89, 10.428], [5.498, 9.918, 9.427]], "Zn": [[9.766, 8.513, 1.364], [2.818, 9.777, 5.067], [9.126, 10.329, 9.898], [0.378, 2.377, 6.804], [5.871, 4.032, 6.952]]}}, "structure_relaxed_by_dft": {"cubic_cell_side_angstrom": 11.165, "positions_angstrom": {"O": [[8.117, 4.984, 2.848], [1.106, 3.692, 7.983], [9.244, 10.164, 7.752], [4.437, 2.723, 0.154], [6.554, 1.554, 1.9], [2.54, 10.77, 9.425], [4.875, 5.765, 0.243], [7.19, 7.224, 0.755], [3.968, 0.755, 2.813], [9.11, 8.511, 10.75], [2.759, 5.269, 3.813], [10.029, 2.983, 9.755], [5.08, 4.553, 2.655], [4.836, 11.067, 8.158], [8.897, 4.666, 7.766], [0.273, 4.556, 3.182], [4.921, 4.142, 8.602], [1.26, 2.388, 10.793], [10.739, 0.427, 1.81], [10.893, 9.655, 5.093], [6.161, 7.079, 3.409], [11.158, 5.978, 8.921], [4.467, 8.586, 5.107], [11.035, 10.818, 10.149], [2.461, 4.88, 10.053], [3.571, 6.561, 8.484], [1.032, 7.339, 4.071], [0.501, 8.832, 1.173], [6.122, 8.852, 7.886], [2.65, 2.805, 2.295], [3.301, 0.443, 5.637], [9.521, 0.958, 4.273], [3.182, 2.073, 8.631], [5.608, 9.713, 2.654], [2.0, 5.93, 6.596], [4.493, 2.686, 4.235], [1.339, 3.036, 5.213], [3.128, 8.668, 0.755], [8.942, 7.611, 5.943], [9.981, 6.884, 2.491], [9.234, 5.651, 11.09], [6.861, 4.074, 0.739], [10.526, 5.825, 5.533], [9.587, 2.903, 1.296], [6.921, 5.798, 9.642], [2.249, 0.106, 0.776], [9.634, 9.39, 3.097], [0.908, 0.567, 7.241], [0.328, 4.754, 0.653], [4.735, 10.997, 10.965], [8.831, 0.75, 10.999], [9.699, 1.95, 7.332], [8.557, 7.426, 8.501], [2.79, 9.442, 3.179], [3.787, 3.862, 6.344], [4.816, 8.391, 10.078], [6.042, 5.353, 5.581], [2.2, 9.408, 6.919], [2.458, 6.338, 1.308], [7.347, 2.8, 9.792], [0.046, 8.081, 7.435], [7.15, 2.672, 7.212], [1.805, 8.005, 9.787], [7.143, 10.247, 9.859], [1.127, 0.437, 4.02], [7.186, 9.374, 5.163]], "Sn": [[1.882, 4.548, 1.934], [11.133, 10.038, 7.017], [3.413, 6.858, 10.564], [10.207, 7.726, 4.333], [7.806, 2.265, 0.597], [1.967, 7.55, 7.797], [9.838, 4.878, 1.919], [3.078, 1.381, 10.518], [4.858, 2.509, 2.206], [5.677, 4.226, 10.337], [4.505, 4.677, 4.633], [9.962, 6.39, 7.408], [1.843, 7.937, 2.333], [1.449, 9.737, 10.789], [1.128, 5.092, 4.987], [10.69, 1.468, 0.026], [6.523, 5.7, 1.922], [3.912, 10.35, 1.629], [2.663, 1.761, 4.22], [2.998, 4.46, 8.047], [7.865, 8.855, 7.088], [2.935, 0.351, 7.591], [0.485, 4.255, 9.841]], "W": [[8.569, 2.976, 8.24], [5.89, 8.704, 4.102], [10.605, 11.045, 3.518], [8.167, 6.864, 10.396], [5.482, 9.917, 9.415]], "Zn": [[9.743, 8.483, 1.362], [2.804, 9.773, 5.05], [9.12, 10.283, 9.873], [0.369, 2.372, 6.797], [5.868, 4.05, 6.94]]}}, "run_times": ["melt and quench on the learned potential PET-MAD-S 1.6 (with VASP's single points, to correct its pressure), 6 runs (99 to 103 atoms): 2,829 to 4,502 s each on 16 vCPUs (AMD EPYC, Intel Xeon).", "r²SCAN+rVV10 relaxation in VASP, 6 runs (99 to 103 atoms): 1,064 to 7,480 s each on 16 vCPUs (AMD EPYC, Intel Xeon).", "r²SCAN response to a field in VASP, 4 runs (99 to 103 atoms): 1,471 to 5,942 s each on 16 vCPUs (AMD EPYC, Intel Xeon).", "r²SCAN+rVV10 force constants in VASP, 4 runs (99 to 103 atoms): 1,233 to 2,563 s each on 16 vCPUs (AMD EPYC, Intel Xeon).", "r²SCAN+rVV10 elastic constants in VASP, 6 runs (99 to 103 atoms): 1,991 to 4,071 s each on 16 vCPUs (AMD EPYC).", "HSE06 levels in VASP, 4 runs (99 to 103 atoms): 236 to 463 s each on 16 vCPUs (AMD EPYC, Intel Xeon).", "r²SCAN optical spectrum in VASP, 4 runs (99 to 103 atoms): 2,251 to 2,521 s each on 16 vCPUs (AMD EPYC, Intel Xeon)."]}